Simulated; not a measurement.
{"formula": "YSbAs2", "space_group": "Pm", "property": "orbital make-up of the electronic states", "method": {"name": "r²SCAN+rVV10, with Löwdin's projections of the states", "program": "our DFT code", "known_error": "In our tests on 61 crystals, our DFT code and VASP agreed within 0.05 eV on a centre and 1 point on a share nine times in ten, but another choice of orbitals often changes a share by 10 to 60% of itself, and typically moves a centre by 0.1 eV, or by 0.3 for an early metal's d and 0.7 for a metal's p."}, "notes": ["Our DFT code projects the states on free atoms' orbitals, made orthogonal by Löwdin's method, and our own script averages over energy, so counts and shares are approximate.", "A shell's centre is the mean energy of the middle 80% of its filled states, over all its element's atoms, and its marks are the means around their 10% and 90% points. Its count includes its share of the bonds, so a formally empty shell has one too.", "Energies are from the Fermi level, and states are counted down to −17 eV. A shell may have gaps between its marks, so its centre is a mean and needn't be a level. Weight in a distant band can pull a mark far out, and the centre too.", "Densities of states are of both spins, and are converged to about 5%, except beside narrow peaks and in dips. Those at the Fermi level are averaged over about 0.1 eV, so beside a steep edge they take in its tail.", "The rest of the states lies in shells that aren't named, such as most elements' outer s, or in no orbital, as between the atoms. Most metals' empty p shells aren't projected on, so their neighbours' counts and shares take in part of that weight.", "The d shell of Y is wide enough to take in part of the neighbours' states, so its weight in the filled states and at the Fermi level can be too high.", "These states are calculated without spin–orbit coupling, which would split Sb 5p."], "structure": {"cell": {"a": 4.19, "b": 4.089, "c": 5.928, "beta": 92.33}, "sites": [["Y", "1a", 0, 0, 0], ["Sb", "1b", 0.3947, 0.5, 0.5608], ["As", "1a", 0.9677, 0, 0.5072], ["As", "1b", 0.4931, 0.5, 0.0139]], "relaxed_in": "r²SCAN+rVV10", "starting_structure": "a calculated one from the Alexandria database"}, "values": {"filled_shells": {"Y 4d": {"electrons_per_atom": 1.8, "centre_eV": null, "lower_mark_eV": null, "upper_mark_eV": -1.3}, "Sb 5s": {"electrons_per_atom": 1.8, "centre_eV": -9.09, "lower_mark_eV": -12.7, "upper_mark_eV": -2.3}, "Sb 5p": {"electrons_per_atom": 2.8, "centre_eV": null, "lower_mark_eV": null, "upper_mark_eV": -1.3}, "As 4s": {"electrons_per_atom": 1.7, "centre_eV": -10.86, "lower_mark_eV": -12.6, "upper_mark_eV": -6.5}, "As 4p": {"electrons_per_atom": 3.8, "centre_eV": -2.88, "lower_mark_eV": -5.8, "upper_mark_eV": -1.3}}, "states_at_the_fermi_level_per_eV_per_atom": 0.041, "mean_states_per_eV_per_atom_in_ranges_from_the_fermi_level": {"−1.5 to 0 eV": 0.3, "−0.3 to 0 eV": 0.03, "0 to 0.3 eV": 0.046, "0 to 1.5 eV": 0.34}, "shares_at_the_fermi_level_percent": {"Y 4d": 51, "As 4p": 26, "Sb 5p": 10, "Sb 5s": 7, "As 4s": 2, "the rest": 5}, "states_at_the_fermi_level_per_eV_per_atom_of_its_element": {"Y 4d": 0.084, "Sb 5s": 0.011, "Sb 5p": 0.016, "As 4s": 0.001, "As 4p": 0.021}}, "ground_state": {"method": "r²SCAN+rVV10", "program": "our DFT code", "energy_above_hull_meV_per_atom": 73, "magnetic_order": "none"}, "notes_on_the_results": {"notes": ["Part of Y 4d lies far down, among the s bands, which pull its lower mark down to −10.6 eV, and can pull its centre too, which comes out at −3.50 eV, so neither is given as a value.", "Part of Sb 5p lies far down, among the s bands, which pull its lower mark down to −9.9 eV, and can pull its centre too, which comes out at −4.01 eV, so neither is given as a value.", "Within 1.5 eV of the Fermi level the density of states, per eV and atom and averaged over about 0.1 eV, is highest (0.70) at +1.30 eV. Within 1.5 eV of the Fermi level it is lowest (0.027) at −0.10 eV."]}, "run_times": {"this_property": ["Our DFT code, r²SCAN+rVV10 single point with density of states (4 atoms, 486 k-points, 2,816-point k-mesh for the density of states): 28 s on 16 vCPUs (AMD EPYC)."]}}